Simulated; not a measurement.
{"material": "rutile TiO₂ with 4 In for Ti and 4 Sb for Ti in 8 formula units, in the lowest arrangement found, stress-free", "wanted": "its permittivity, soft modes and gap, as a capacitor's dielectric", "series": ["rutile TiO₂ with 4 M for Ti and 4 Sb for Ti in 8 formula units, in the lowest arrangement found, stress-free: M changes", "rutile TiO₂ with 4 In for Ti in 8 formula units, made neutral, in the lowest arrangement found, stress-free: what makes it neutral changes", "rutile TiO₂ with 4 In for Ti and 4 M for Ti in 8 formula units, in the lowest arrangement found, stress-free: M changes", "rutile TiO₂ with n times 1 In for Ti and 1 Sb for Ti, in the lowest arrangement found, stress-free: the share changes"], "method": "Plane-wave PAW DFT in VASP 6.6.1 (a patched build, r10), at 0 K and without spin, in a neutral periodic cell, In₄Sb₄O₁₆. It has a cutoff of 600 eV, mostly the GW potentials, a correction for Pulay stress, and 16 k-points, moved a quarter of a step off Γ. The learned potential PET-MAD relaxed all 7 distinct arrangements of the added and missing atoms. It then searched for distortions from 188 shaken starts, and PBEsol relaxed its lowest 2 minima and went on from the lowest. The arrangements had two searches, of which the second and longer favoured symmetric ones, and replaced the first only if PBEsol put it 3 meV per formula unit lower. As the cell repeats, its added In and Sb atoms form an endless network of sites under 4.7 Å apart. Each functional relaxed the atoms and the lattice itself, and went on downhill wherever a vibration at Γ was unstable, alone or with a strain, whose stiffness was taken from the learned potential. So only distortions with this cell's period were tried. Force constants are by central differences: along all 69 directions in PBEsol, and along the soft and polar ones (11 in r²SCAN+rVV10 and 11 in the LDA) in the others, with PBEsol's between the rest. Optical permittivities and Born charges are by perturbation theory, which VASP doesn't have for meta-GGAs. So each permittivity that is labelled r²SCAN+rVV10 has that functional's structure and forces, but PBEsol's optical part and Born charges on that structure. For fields of 1 MV/cm, the atoms are relaxed at fixed strain under the field's forces on their zero-field Born charges, with the symmetry that the field leaves. Gaps are on a finer mesh through Γ. A hybrid's is for the r²SCAN+rVV10 structure, as PBEsol's gap there plus the hybrid's change from it on a coarse mesh. The dielectric-dependent hybrid is PBE0 with its share of exact exchange set to 1 over PBEsol's mean optical permittivity there.", "definitions": "Permittivities are relative and at fixed strain, for one domain with classical ions at 0 K, and have no part from moving walls, hopping defects or carriers. a, b and c are the conventional axes of the ideal rutile structure, as this cell deforms them. Where it shears them, values along a, b and c are along the three perpendicular directions that lie nearest to them. A mean is a third of the trace. A numerical range is for every force constant being 0.1 eV/Å² stiffer or softer, and a permittivity is given as over a value where a direction that carries a dipole is too flat to resolve. The permittivity between two fields is the change in electric displacement over the change in field, each applied to the relaxed cell. An axis's soft mode is the lowest transverse vibration that gives at least a tenth of the ions' permittivity along it, or else the one that gives most. Where several give about a tenth, a slight change in the forces can change which that is. A negative frequency is an imaginary one. A polar distortion is one that allows a polarisation which the ions on their ideal sites wouldn't, and may be only a dopant's off-centring. Shifts are from the nearest ideal sites, less the anions' mean shift. Their polarisation has no part from the electrons, and includes that of the atoms that move around a dopant or vacancy, which isn't ferroelectricity. Space groups hold within 0.012 Å, and coordinations are Hoppe's effective ones. A cell's framework is the bonds of the cations on Ti's sites, up to 1.3 times each one's mean length. The cell counts as its phase while it keeps most of the ideal framework's bonds, gains few others, and keeps roughly its shape, so it may be tilted, distorted, or rebuilt around a dopant.", "known_errors": ["Against measurements, where the first method is judged by marks that were set beforehand. In these checks alone, a cell with any polar distortion counts as having a 1/ε of 0, since none of the measured crystals is ferroelectric.", "1/ε of rutile, anatase, SnO₂ and GeO₂ at room temperature, in r²SCAN+rVV10, PBEsol and the LDA: 7 values are off by a mean 27%, 31% and 21%, or with signs −23%, −31% and −19% (mark 20%). That misses.", "1/ε of rutile, titanates and BaZrO₃ under 50 K, in r²SCAN+rVV10, PBEsol and the LDA: 6 values are off by a mean 32%, 49% and 31%, or with signs −27%, −49% and −2.7% (mark 20%). That misses.", "1/ε between undoped oxides or their axes, in r²SCAN+rVV10, PBEsol and the LDA: 20 changes are off by 23%, 24% and 26% of their mean size (mark 50%); the sign is right in 20, 20 and 20 of 20 (mark 80%). That passes. Scored again afterwards, with each polar cell's own permittivity: 20 changes are off by 24%, 26% and 26% of their mean size; the sign is right in 20, 19 and 20 of 20.", "1/ε with doping or alloying, in rutile, perovskites and MgO, where Al in rutile has only a sign, in r²SCAN+rVV10, PBEsol and the LDA: 7 changes are off by 132%, 122% and 136% of their mean size (mark 50%); the sign is right in 8, 5 and 7 of 10 (mark 80%). That misses. Scored again afterwards, with each polar cell's own permittivity: 7 changes are off by 62%, 72% and 63% of their mean size; the sign is right in 8, 6 and 7 of 10.", "SrTiO₃'s permittivity between ±1 MV/cm at room temperature, from a fit that is probably extrapolated, and which of two directions in rutile a field lowers more, in r²SCAN+rVV10, PBEsol and the LDA: 1 value is off by 39%, 54% and 17%, or with signs 39%, 54% and 17% (mark 30%); the sign is right in 1, 1 and 1 of 1 (mark 100%). That misses.", "Undoped oxides' soft modes at room temperature, in r²SCAN+rVV10, PBEsol and the LDA: 11 values are off by a mean 17%, 27% and 15%, or with signs −14%, −27% and −9% (mark 15%). That misses.", "Undoped oxides' lattice constants at room temperature, in r²SCAN+rVV10, PBEsol and the LDA: 12 values are off by a mean 0.2%, 0.3% and 1.2%, or with signs −0.2%, −0.3% and −1.2% (mark 0.5%). That passes.", "Undoped oxides' optical permittivity, which for the first method is PBEsol's on its structure, in r²SCAN+rVV10, PBEsol and the LDA: 7 values are off by a mean 15%, 16% and 15%, or with signs 15%, 16% and 15% (mark 10%). That misses.", "Undoped oxides' gaps, mostly optical ones, in HSE06, the dielectric-dependent hybrid, r²SCAN+rVV10, PBEsol and the LDA: 18 values are off by a mean 8%, 6%, 29%, 42% and 40%, or with signs −2.6%, 3.0%, −29%, −42% and −40% (mark 10%); 11 changes are off by 38%, 20%, 38%, 48% and 43% of their mean size (mark 50%); the sign is right in 10, 11, 10, 9 and 10 of 11 (mark 80%). That passes.", "Undoped rutile TiO₂ is much too soft here. Its permittivity in r²SCAN+rVV10 is about 270 along a and 440 along c, against a measured 90 and 167 at room temperature, and 115 and 251 at 4 K (Samara and Peercy). So it probably turns polar too readily with strain or dopants. In PBEsol even the stress-free crystal distorts, by its vibration at (½, ½, ¼), which the real one doesn't.", "A ferroelectric cell's permittivity is that of one frozen domain. So a dopant or strain that makes it more polar can lower it here, and yet raise it at room temperature, by bringing the Curie point nearer. No such permittivity has a check against measurements.", "A finer k-mesh moved a soft mode's force constant by up to 0.1 eV/Å² in rutile, anatase and SrTiO₃, which is about 3% of a permittivity of 100, and 30% of one of 1,000. Equivalent axes can differ by as much. Four cases were repeated whole on finer meshes, which moved their gaps by under 1%.", "In the first 63 repeats in Quantum ESPRESSO, with other potentials, PBEsol's 1/ε differed by a median 3%. Soft crystals differed more: KTaO₃'s permittivity was about 330 here and 2,500 there, and BaO's 109 and 75.", "A doped cell is one arrangement, and not an average over them. So the arrangement, and the cell's shape, can decide the sign of a change, and of a trend with the share.", "The learned potential slightly favours polar forms. Of the first 135 cells that were searched again from another seed, two ended lower, by 1 and 4 meV per formula unit. "], "doubts": ["Some of these results are doubtful; see the notes after them."], "static_permittivity_along_a_b_c": {"r²SCAN+rVV10": [13.7, 13.7, 10.0], "PBEsol": [15.0, 15.0, 10.4], "LDA": [14.3, 14.3, 10.0]}, "mean_static_permittivity": {"r²SCAN+rVV10": 12.5, "PBEsol": 13.5, "LDA": 12.9}, "optical_permittivity_along_a_b_c": {"PBEsol on the r²SCAN+rVV10 structure": [4.66, 4.66, 4.91], "PBEsol": [4.78, 4.78, 5.01], "LDA": [4.57, 4.57, 4.84]}, "along b (the most polarisable axis in PBEsol)": {"static_permittivity's_numerical_range": {"r²SCAN+rVV10": [13.5, 13.9], "PBEsol": [14.8, 15.2], "LDA": [14.1, 14.5]}, "permittivity_between_fields_of_±1_MV_per_cm": {"r²SCAN+rVV10": 13.7, "PBEsol": 15.0, "LDA": 14.3}, "polarisation_gained_in_each_field_uC_per_cm2": {"r²SCAN+rVV10": [1.13, 1.13], "PBEsol": [1.24, 1.24], "LDA": [1.18, 1.18]}, "energy_stored_in_each_field_J_per_cm3": {"r²SCAN+rVV10": [0.57, 0.57], "PBEsol": [0.62, 0.62], "LDA": [0.59, 0.59]}}, "soft_mode_along_a_b_c_per_cm": {"r²SCAN+rVV10": [110, 110, 277], "PBEsol": [105, 105, 267], "LDA": [107, 107, 275]}, "its_share_of_the_ions'_permittivity": {"r²SCAN+rVV10": [0.14, 0.14, 0.16], "PBEsol": [0.13, 0.13, 0.15], "LDA": [0.13, 0.13, 0.14]}, "the_cell's_lowest_and_highest_optical_vibration_per_cm": {"PBEsol": [72, 735]}, "gap_eV": {"r²SCAN+rVV10": 1.47, "PBEsol": 0.64, "LDA": 0.9, "HSE06": 2.61, "dielectric-dependent hybrid": 2.94}, "dielectric-dependent_hybrid's_share_of_exact_exchange": 0.211, "space_group": {"r²SCAN+rVV10": "P-42_1m", "PBEsol": "P-42_1m", "LDA": "P-42_1m"}, "a_b_c_A": {"r²SCAN+rVV10": [4.748, 4.748, 3.233], "PBEsol": [4.774, 4.774, 3.24], "LDA": [4.727, 4.727, 3.219]}, "angles_deg": {"r²SCAN+rVV10": [90.0, 90.0, 90.0], "PBEsol": [90.0, 90.0, 90.0], "LDA": [90.0, 90.0, 90.0]}, "volume_per_formula_unit_A3": {"r²SCAN+rVV10": 36.45, "PBEsol": 36.93, "LDA": 35.96}, "what_explains_them_in_r²SCAN+rVV10": {"by_element": {"In": {"mean_bond_A": 2.143, "shortest_bond_A": 2.095, "coordination": 5.9, "largest_shift_A": 0.02, "mean_PBEsol_born_charge_along_a_b_c_e": [3.25, 3.25, 3.98]}, "Sb": {"mean_bond_A": 1.992, "shortest_bond_A": 1.958, "coordination": 6.0, "largest_shift_A": 0.02, "mean_PBEsol_born_charge_along_a_b_c_e": [4.98, 4.98, 4.84]}, "O": {"largest_shift_A": 0.15, "mean_PBEsol_born_charge_along_a_b_c_e": [-2.06, -2.06, -2.21]}}, "framework's_bonds": {"ideal": 48, "lost": 0, "new": 0}, "valence_edge": {"over_the_mean_potential_at_the_oxygen_cores_eV": 122.52, "elements'_shares": {"O": 1.0}}, "conduction_edge": {"over_the_mean_potential_at_the_oxygen_cores_eV": 123.99, "elements'_shares": {"O": 0.36, "Sb": 0.34, "In": 0.3}}}, "changes": {"from": "rutile TiO₂, stress-free", "1000 over the mean static permittivity": {"r²SCAN+rVV10": 77.0, "PBEsol": 72.0, "LDA": 73.6, "methods_agree_on_the_sign": "yes"}, "the permittivity between fields of ±1 MV/cm along the most polarisable axis": {"r²SCAN+rVV10": -290.3, "PBEsol": -400.0, "LDA": -257.7, "methods_agree_on_the_sign": "yes"}, "the gap, in eV": {"r²SCAN+rVV10": -0.74, "PBEsol": -1.23, "LDA": -0.94, "HSE06": -0.79, "dielectric-dependent hybrid": -0.06, "methods_agree_on_the_sign": "yes"}}, "r²SCAN+rVV10_structure": {"cell_A": [[4.748, 4.748, 0.0], [4.748, -4.748, 0.0], [-4.748, 0.0, -6.466]], "fractional_positions": {"In": "0.3733 0.8733 0.7466; 0.8733 0.3733 0.7466; 0.2517 0.2517 0.5034; 0.7517 0.7517 0.5034", "Sb": "0.1237 0.6237 0.2474; 0.6237 0.1237 0.2474; 0.0013 0.0013 0.0026; 0.5013 0.5013 0.0026", "O": "0.3860 0.1971 0.7721; 0.3860 0.5750 0.7721; 0.0500 0.7390 0.4779; 0.4279 0.7390 0.4779; 0.1168 0.3161 0.2336; 0.1168 0.9174 0.2336; 0.2076 0.5082 0.0164; 0.8860 0.0750 0.7721; 0.8860 0.6971 0.7721; 0.5500 0.2390 0.4779; 0.9279 0.2390 0.4779; 0.6168 0.4174 0.2336; 0.3089 0.0082 0.0164; 0.7076 0.0082 0.0164; 0.6168 0.8161 0.2336; 0.8089 0.5082 0.0164"}}, "notes_on_the_results": {"doubts": ["In PBEsol and the LDA the gap is under 1 eV, where a functional's error in it weighs heavily on the permittivity."]}, "run_times": ["a search with the learned potential PET-MAD, 3 runs (24 atoms): 99 to 144 s each on 16 vCPUs (AMD EPYC).", "a search with the learned potential PET-MAD, 3 runs (24 atoms): 124 to 194 s each on 32 vCPUs (AMD EPYC).", "PBEsol relaxation in VASP, 10 runs (24 atoms): 67 to 256 s each on 16 vCPUs (AMD EPYC, Intel Xeon).", "PBEsol forces on displaced atoms in VASP, 3 runs (24 atoms): 724 to 1,062 s each on 16 vCPUs (AMD EPYC, Intel Xeon).", "r²SCAN+rVV10 relaxation in VASP, 4 runs (24 atoms): 442 to 1,344 s each on 16 vCPUs (AMD EPYC, Intel Xeon).", "PBEsol permittivity and Born charges by perturbation theory in VASP, 3 runs (24 atoms): 1,194 to 2,898 s each on 16 vCPUs (AMD EPYC, Intel Xeon).", "r²SCAN+rVV10 forces on displaced atoms in VASP, 3 runs (24 atoms): 1,147 to 1,319 s each on 16 vCPUs (AMD EPYC).", "r²SCAN+rVV10 relaxation under constant forces in VASP (24 atoms): 1,249 s on 16 vCPUs (AMD EPYC).", "r²SCAN+rVV10 levels on a fine mesh in VASP (24 atoms): 689 s on 16 vCPUs (AMD EPYC).", "PBEsol relaxation under constant forces in VASP (24 atoms): 280 s on 16 vCPUs (Intel Xeon).", "PBEsol levels on a fine mesh in VASP, 4 runs (24 atoms): 217 to 382 s each on 16 vCPUs (AMD EPYC, Intel Xeon).", "LDA relaxation in VASP, 3 runs (24 atoms): 63 to 516 s each on 16 vCPUs (AMD EPYC, Intel Xeon).", "LDA forces on displaced atoms in VASP, 2 runs (24 atoms): 237 to 570 s each on 16 vCPUs (AMD EPYC).", "LDA permittivity and Born charges by perturbation theory in VASP (24 atoms): 2,492 s on 16 vCPUs (AMD EPYC).", "LDA relaxation under constant forces in VASP (24 atoms): 304 s on 16 vCPUs (AMD EPYC).", "LDA levels on a fine mesh in VASP (24 atoms): 355 s on 16 vCPUs (AMD EPYC).", "HSE06 single point in VASP, 3 runs (24 atoms): 700 to 1,292 s each on 32 vCPUs (AMD EPYC).", "dielectric-dependent hybrid single point in VASP (24 atoms): 1,015 s on 32 vCPUs (AMD EPYC)."]}